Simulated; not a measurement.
{"formula": "Pb3Bi2S6", "space_group": "Cmcm", "property": "the elastic constants, and the bulk, shear and Young's moduli", "method": {"name": "small strains, starting from the crystal as relaxed in revPBE+D3", "program": "our DFT code", "run_in": "revPBE+D3", "as_run": ["Our DFT code strained the relaxed crystal, in revPBE+D3."], "in_general": "The cell is strained slightly along each independent direction, its atoms are relaxed, and the elastic constants are read from the stresses, in the ground state's own method and magnetic order. The moduli are Hill's means for a dense polycrystal at 0 K. They say how a perfect crystal gives at first, and nothing of when it yields or breaks. Our DFT code, VASP or ABINIT gives the forces and stresses, and our own scripts fit the constants to them. Outside our DFT code they also relax the atoms, and they correct VASP's stress for its cutoff.", "caveats": ["The real crystal has Pb and Bi mixed almost equally on two sites. This is an ordered model of it, with Bi on the one that it seems to prefer."]}, "notes": ["Our DFT code strained the relaxed crystal, in revPBE+D3."], "structure": {"cell": {"a": 4.062, "b": 13.29, "c": 20.55}, "sites": [["Pb", "4c", 0, 0.1789, 0.25], ["Bi", "8f", 0, 0.0825, 0.6338], ["Pb", "8f", 0, 0.3554, 0.5452], ["S", "4a", 0, 0, 0], ["S", "4c", 0, 0.8285, 0.25], ["S", "8f", 0, 0.2751, 0.104], ["S", "8f", 0, 0.4479, 0.6656]], "relaxed_in": "revPBE+D3", "starting_structure": "a guess, made by exchanging Pb and Bi on two sites of an entry of the Crystallography Open Database"}, "values": {"bulk_modulus_in_GPa": 55, "shear_modulus_in_GPa": 23, "Young's_modulus_in_GPa": 60}, "notes_on_the_results": {"notes": ["Elastic constants in GPa (atoms relaxed under strains of about 1%, x along a and y in the plane of a and b): C₁₁ = 95.6, C₁₂ = 42.2, C₁₃ = 32.8, C₂₂ = 70.4, C₂₃ = 40.7, C₃₃ = 98.0, C₄₄ = 11.9, C₅₅ = 21.6, C₆₆ = 41.9.", "A polycrystal, by Hill's mean: bulk modulus 54.7 GPa, shear modulus 22.7 GPa, Young's modulus 59.9 GPa, Poisson's ratio 0.32."]}, "run_times": {"this_calculation": ["Our DFT code, revPBE+D3 relaxation in a fixed cell for the elastic constants, 7 runs (22 atoms, 120 k-points): from 16 s (3 steps) to 2.2 min (5 steps) on 16 vCPUs, summing to 7.2 min.", "Our DFT code, revPBE+D3 single point for the elastic constants (22 atoms, 120 k-points): 21 s on 4 vCPUs (AMD EPYC).", "Together these used 1.9 vCPU-hours."]}}